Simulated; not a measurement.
{"material": "amorphous Al₅₂Hf₄₈ oxide", "family": "amorphous high-κ oxides", "design": {"base": "Hf", "second": "Al", "second_percent": 52, "third": null, "third_percent": 0, "fourth": null, "fourth_percent": 0, "nitrogen": 0}, "nominal_atomic_percent": {"Al": 18.98, "Hf": 17.52, "O": 63.5}, "method": "One cell of this glass, which learned potentials quenched from the melt and DFT then relaxed. One cell's values scatter about the glass's. Springs kept the hot anions from pairing. So fast a quench leaves more disorder than a real glass has, and the composition may really crystallise or unmix. VASP then calculated the cells in r²SCAN+rVV10 at one k-point, without spin. A learned potential proposes how the ions follow a strain or a field, and directions in which it slides are pinned. That can leave one cell's modulus a fifth too high. The moduli are Voigt's averages, an upper bound. Neighbours are counted within 1.32 times the cation's usual distance to its three nearest anions, and their means are over the cations. The mean bond length averages each kind of bond's median. The formation energy is from the elements' crystals and molecules, with no correction. The electrons' responses are plain r²SCAN's. The spectrum is of independent electrons on a finer mesh, with the empty bands raised by HSE06's shift. Tauc's line is fitted where α is 30,000 to 200,000 per cm, and no gap is given where it ends well below the cells' lowest transitions. The index is at 633 nm, from ε∞ in a finite field, with that spectrum's dispersion.", "check_against_measurements": {"summary": "Against measurements on dense films and bulk glasses of oxides and oxynitrides, this method's mean error, and its root-mean-square error in a change, were: density 1% low and 5% (45 cases); Young's modulus 18% low and 21% (29 cases); index 1% high and 3% (34 cases); dielectric constant κ 3% low and 37% (76 cases); Tauc gap 13% low and 23% (31 cases, and 1 with no value). Over amorphous materials of all sorts, they were 1% high and 2% for 50 bond lengths, and 1% high and 13% for 53 coordination numbers. No formation energy or thermal conductivity was compared.", "properties": {"density": {"bar": "met", "least_change_taken_as_resolved": "12%"}, "Young's modulus": {"bar": "missed, with an error in a change of 21% (23% among films), against a bar of 11% and 64% for predicting no change", "least_change_taken_as_resolved": "26%"}, "refractive index": {"bar": "missed, with an error in a change of 4.1% among films, against a bar of 3.5% and 19% for predicting no change", "least_change_taken_as_resolved": "7%"}, "dielectric constant κ": {"bar": "missed, with an error in a change of 37% (45% among films), against a bar of 15% and 90% for predicting no change", "least_change_taken_as_resolved": "57%"}, "Tauc gap": {"bar": "missed, with an error in a change of 23%, against a bar of 9% and 39% for predicting no change", "least_change_taken_as_resolved": "26%"}, "mean bond length": {"bar": "missed, with an error in a change of 2.7% among films, against a bar of 2% and 22% for predicting no change", "least_change_taken_as_resolved": "4%"}, "mean coordination number": {"bar": "missed, with an error in a change of 13% (15% among films), against a bar of 10% and 69% for predicting no change", "least_change_taken_as_resolved": "17%"}}}, "atoms_in_the_cell": {"Al": 20, "Hf": 18, "O": 66}, "density_g_per_cm3": 6.431, "youngs_modulus_gpa": 131.338, "mean_coordination": 5.263, "mean_bond_length_angstrom": 1.967, "formation_energy_ev_per_atom": -3.471, "static_dielectric_constant": 11.585, "refractive_index": 1.877, "tauc_gap_ev": 5.865, "bulk_modulus_gpa": 110.752, "shear_modulus_gpa": 50.423, "electronic_dielectric_constant": 3.442, "hse06_gap_between_levels_at_gamma_ev": 5.433, "failures": [], "structure_from_the_learned_potential": {"cubic_cell_side_angstrom": 10.762, "positions_angstrom": {"Al": [[7.416, 5.581, 3.749], [1.339, 2.892, 1.6], [6.085, 1.825, 9.431], [9.998, 6.797, 4.409], [6.385, 0.179, 2.477], [9.616, 8.417, 9.07], [2.524, 4.135, 8.293], [2.56, 6.175, 10.541], [1.867, 7.462, 5.757], [6.591, 3.007, 4.239], [8.359, 8.434, 1.017], [4.569, 2.613, 6.866], [1.788, 9.204, 9.682], [9.355, 3.096, 6.53], [10.654, 5.756, 0.796], [7.919, 4.089, 0.531], [8.562, 0.399, 8.148], [6.574, 7.877, 9.937], [1.298, 4.628, 5.753], [10.035, 9.033, 6.213]], "Hf": [[3.466, 9.366, 3.391], [10.203, 5.051, 8.684], [4.231, 7.357, 8.223], [0.79, 0.601, 4.231], [3.534, 0.68, 0.733], [5.695, 4.89, 9.471], [4.489, 5.269, 5.503], [0.431, 8.702, 1.637], [6.828, 8.425, 4.693], [0.535, 1.635, 9.214], [8.267, 0.667, 4.765], [2.44, 10.667, 6.778], [9.892, 3.378, 3.403], [5.65, 10.001, 7.281], [5.433, 6.633, 1.651], [7.602, 6.4, 7.115], [9.119, 1.03, 1.007], [2.703, 6.152, 2.868]], "O": [[7.199, 6.32, 9.082], [7.153, 10.22, 5.918], [6.688, 4.213, 3.054], [9.342, 4.865, 10.548], [5.059, 6.814, 10.179], [2.292, 9.914, 0.41], [2.166, 2.66, 9.097], [1.143, 4.921, 7.52], [8.786, 3.048, 1.655], [8.905, 7.691, 5.571], [5.001, 9.031, 4.593], [9.578, 6.926, 8.131], [8.182, 8.676, 9.978], [3.729, 9.11, 7.241], [3.88, 7.898, 2.052], [6.5, 1.359, 3.783], [9.394, 9.616, 7.753], [4.301, 0.88, 6.909], [0.35, 1.905, 0.463], [10.617, 7.973, 3.359], [9.588, 1.239, 3.197], [0.479, 4.462, 1.978], [6.591, 8.203, 0.939], [10.681, 3.578, 5.374], [6.828, 0.569, 8.405], [3.568, 5.493, 1.154], [0.203, 8.67, 10.117], [7.036, 7.128, 3.058], [2.703, 10.681, 4.783], [2.456, 7.761, 4.146], [6.678, 5.929, 5.312], [8.67, 4.657, 7.14], [6.378, 8.063, 6.764], [4.789, 0.945, 10.126], [3.244, 6.624, 6.508], [8.825, 1.397, 6.717], [7.204, 0.713, 1.04], [7.476, 9.848, 3.379], [2.568, 4.862, 4.494], [6.565, 5.219, 0.65], [2.629, 7.673, 9.424], [0.988, 2.38, 3.268], [1.436, 6.897, 1.271], [9.587, 7.172, 1.119], [5.276, 3.06, 8.396], [0.581, 6.278, 5.409], [0.954, 5.438, 10.091], [1.449, 10.108, 2.758], [9.172, 5.38, 3.761], [3.532, 5.225, 9.224], [9.345, 0.821, 9.682], [3.243, 3.772, 6.699], [1.567, 10.656, 8.678], [9.945, 10.261, 4.979], [7.023, 3.177, 10.076], [5.452, 5.668, 7.494], [5.528, 8.893, 8.956], [4.631, 5.961, 3.586], [8.303, 2.883, 4.85], [1.04, 8.842, 6.461], [2.946, 2.426, 1.293], [4.647, 10.688, 2.229], [0.998, 1.121, 6.209], [5.415, 3.356, 5.49], [9.466, 9.811, 1.392], [10.227, 3.015, 8.213]]}}, "structure_relaxed_by_dft": {"cubic_cell_side_angstrom": 10.748, "positions_angstrom": {"Al": [[7.408, 5.569, 3.743], [1.361, 2.902, 1.6], [6.081, 1.819, 9.417], [9.993, 6.785, 4.396], [6.373, 0.161, 2.452], [9.591, 8.404, 9.061], [2.519, 4.137, 8.291], [2.563, 6.177, 10.53], [1.865, 7.446, 5.757], [6.565, 2.999, 4.207], [8.343, 8.433, 1.041], [4.562, 2.612, 6.851], [1.781, 9.183, 9.668], [9.33, 3.089, 6.519], [10.642, 5.759, 0.788], [7.906, 4.086, 0.535], [8.549, 0.395, 8.133], [6.557, 7.876, 9.941], [1.3, 4.608, 5.751], [10.023, 9.024, 6.201]], "Hf": [[3.46, 9.354, 3.388], [10.184, 5.037, 8.67], [4.238, 7.341, 8.212], [0.793, 0.605, 4.236], [3.52, 0.677, 0.722], [5.683, 4.879, 9.465], [4.487, 5.261, 5.494], [0.446, 8.704, 1.623], [6.818, 8.401, 4.69], [0.534, 1.627, 9.2], [8.253, 0.664, 4.749], [2.447, 10.65, 6.778], [9.888, 3.378, 3.399], [5.64, 9.984, 7.264], [5.414, 6.619, 1.658], [7.592, 6.394, 7.114], [9.119, 1.036, 1.008], [2.681, 6.144, 2.869]], "O": [[7.175, 6.326, 9.079], [7.149, 10.193, 5.903], [6.658, 4.22, 3.036], [9.332, 4.86, 10.54], [5.046, 6.81, 10.177], [2.274, 9.886, 0.421], [2.16, 2.659, 9.091], [1.14, 4.921, 7.516], [8.778, 3.052, 1.661], [8.897, 7.686, 5.554], [4.993, 9.027, 4.599], [9.55, 6.916, 8.118], [8.168, 8.666, 9.984], [3.724, 9.092, 7.225], [3.857, 7.884, 2.046], [6.496, 1.349, 3.751], [9.369, 9.598, 7.74], [4.298, 0.881, 6.899], [0.361, 1.912, 0.467], [10.639, 7.952, 3.352], [9.588, 1.241, 3.195], [0.496, 4.477, 1.984], [6.571, 8.204, 0.955], [10.662, 3.563, 5.372], [6.819, 0.565, 8.386], [3.561, 5.481, 1.154], [0.196, 8.653, 10.102], [7.033, 7.112, 3.05], [2.692, 10.652, 4.789], [2.461, 7.751, 4.152], [6.669, 5.934, 5.299], [8.643, 4.643, 7.132], [6.377, 8.05, 6.759], [4.769, 0.94, 10.092], [3.247, 6.615, 6.499], [8.805, 1.39, 6.7], [7.203, 0.715, 1.028], [7.469, 9.819, 3.357], [2.562, 4.851, 4.49], [6.553, 5.214, 0.642], [2.627, 7.663, 9.41], [0.995, 2.382, 3.259], [1.441, 6.893, 1.253], [9.577, 7.168, 1.128], [5.275, 3.056, 8.38], [0.582, 6.258, 5.403], [0.957, 5.426, 10.074], [1.454, 10.106, 2.757], [9.162, 5.367, 3.756], [3.533, 5.224, 9.212], [9.336, 0.824, 9.667], [3.233, 3.77, 6.695], [1.566, 10.636, 8.675], [9.935, 10.249, 4.969], [7.019, 3.168, 10.066], [5.451, 5.654, 7.479], [5.522, 8.881, 8.937], [4.613, 5.963, 3.583], [8.275, 2.882, 4.833], [1.037, 8.827, 6.461], [2.971, 2.432, 1.302], [4.635, 10.663, 2.211], [0.997, 1.127, 6.222], [5.4, 3.348, 5.471], [9.468, 9.808, 1.397], [10.206, 3.009, 8.2]]}}, "run_times": ["melt and quench on the learned potential PET-MAD-S 1.6, 6 runs (96 to 104 atoms): 3,528 to 4,464 s each on 4 vCPUs (Intel Xeon).", "r²SCAN+rVV10 relaxation in VASP, 6 runs (96 to 104 atoms): 186 to 567 s each on 16 vCPUs (AMD EPYC, Intel Xeon).", "r²SCAN response to a field in VASP, 4 runs (96 to 104 atoms): 713 to 1,488 s each on 16 vCPUs (AMD EPYC, Intel Xeon).", "r²SCAN+rVV10 force constants in VASP, 4 runs (96 to 104 atoms): 436 to 509 s each on 16 vCPUs (Intel Xeon).", "r²SCAN+rVV10 elastic constants in VASP, 6 runs (96 to 104 atoms): 634 to 1,159 s each on 16 vCPUs (AMD EPYC, Intel Xeon).", "HSE06 levels in VASP, 4 runs (96 to 104 atoms): 112 to 188 s each on 16 vCPUs (AMD EPYC, Intel Xeon).", "r²SCAN optical spectrum in VASP, 4 runs (96 to 104 atoms): 431 to 825 s each on 16 vCPUs (AMD EPYC, Intel Xeon)."]}